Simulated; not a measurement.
{"formula": "In2Mo2O7(SeO3)2·H2O", "space_group": "C2/c", "property": "electric field gradients and quadrupole couplings", "method": {"name": "r²SCAN", "program": "dft", "known_error": "In our tests on 74 crystals, 83 quadrupole couplings of various elements lay typically 10% from the measured ones, and within 25% four times in five, though small ones can be far off."}, "notes": ["The gradients are for atoms at rest. Vzz is the tensor's principal value of largest size. A coupling is the size of eQVzz/h, for the isotope's tabulated quadrupole moment Q (Stone, IAEA, INDC(NDS)-0833, 2021). A site's number counts its element's sites in the structure's order.", "Spin–orbit coupling is left out, which can move the gradients at and beside In. In our tests it moved some heavy elements' by next to nothing, and Bi's in Bi₂Se₃ by over half.", "Our tests had no ²H. Where water or a CH₃, NH₃ or NH₄ group turns, a measured coupling is an average, and can be far smaller.", "The remaining notes are on the crystal's structure and ground state.", "In a wide-gap oxide of Ti, V, Nb, Ta, Mo or W, the gap in r²SCAN is typically 0 to 15% below the measured edge of absorption, by our tests."], "caution": "Some of these results are doubtful; see the notes after them.", "structure": {"cell": {"a": 20.36, "b": 5.594, "c": 13.812, "beta": 132.23}, "sites": [["In", "8f", 0.2309, 0.1498, 0.0952], ["Mo", "8f", 0.1028, 0.1404, 0.2954], ["H", "8f", 0.0293, 0.2822, 0.8266], ["Se", "8f", 0.1189, 0.3507, 0.5672], ["O", "4e", 0, 0.2822, 0.25], ["O", "4e", 0, 0.8212, 0.25], ["O", "8f", 0.0661, 0.064, 0.1473], ["O", "8f", 0.1218, 0.3926, 0.0043], ["O", "8f", 0.1355, 0.1367, 0.4946], ["O", "8f", 0.1641, 0.3992, 0.3358], ["O", "8f", 0.1866, 0.099, 0.8996], ["O", "8f", 0.2228, 0.3375, 0.7161]], "relaxed_in": "r²SCAN", "starting_structure": "a measured one from the Crystallography Open Database"}, "values": {"sites": {"In": {"Vzz_1e21_V_per_m2": -3.07, "asymmetry": 0.17, "Vzz_axis": "at 25° to its shortest bond (to O)", "isotope": "115In", "quadrupole_coupling_size_MHz": 57.4, "highest_NQR_line_MHz": 9.54}, "Mo": {"Vzz_1e21_V_per_m2": -11.9, "asymmetry": 0.89, "isotope": "95Mo", "quadrupole_coupling_size_MHz": 6.31, "highest_NQR_line_MHz": 1.7}, "H": {"Vzz_1e21_V_per_m2": 3.46, "asymmetry": 0.1, "isotope": "2H", "quadrupole_coupling_size_MHz": 0.239, "highest_NQR_line_MHz": 0.186}, "Se": {"Vzz_1e21_V_per_m2": -35.5, "asymmetry": 0.04}, "O1": {"Vzz_1e21_V_per_m2": 5.46, "asymmetry": 0.78, "isotope": "17O", "quadrupole_coupling_size_MHz": 3.38, "highest_NQR_line_MHz": 0.927}, "O2": {"Vzz_1e21_V_per_m2": -12.6, "asymmetry": 0.79, "isotope": "17O", "quadrupole_coupling_size_MHz": 7.78, "highest_NQR_line_MHz": 2.13}, "O3": {"Vzz_1e21_V_per_m2": 2.47, "asymmetry": 0.74, "isotope": "17O", "quadrupole_coupling_size_MHz": 1.53, "highest_NQR_line_MHz": 0.422}, "O4": {"Vzz_1e21_V_per_m2": 13.8, "asymmetry": 0.47, "isotope": "17O", "quadrupole_coupling_size_MHz": 8.53, "highest_NQR_line_MHz": 2.46}, "O5": {"Vzz_1e21_V_per_m2": 13.8, "asymmetry": 0.59, "isotope": "17O", "quadrupole_coupling_size_MHz": 8.55, "highest_NQR_line_MHz": 2.42}, "O6": {"Vzz_1e21_V_per_m2": -3.64, "asymmetry": 0.95, "isotope": "17O", "quadrupole_coupling_size_MHz": 2.25, "highest_NQR_line_MHz": 0.6}, "O7": {"Vzz_1e21_V_per_m2": 5.14, "asymmetry": 0.88, "isotope": "17O", "quadrupole_coupling_size_MHz": 3.18, "highest_NQR_line_MHz": 0.858}, "O8": {"Vzz_1e21_V_per_m2": 14.8, "asymmetry": 0.32, "isotope": "17O", "quadrupole_coupling_size_MHz": 9.13, "highest_NQR_line_MHz": 2.69}}}, "ground_state": {"method": "r²SCAN", "program": "dft", "energy_above_hull_meV_per_atom": 0, "magnetic_order": "none"}, "notes_on_the_results": {"notes": ["By Löwdin's projections, In's p orbital along the axis of Vzz holds 0.39 electrons, and the two across it 0.38 each on average. These counts move charge from anions to cations, so they compare only between sites with like neighbours, and to about 0.03 electron. In our tests an imbalance of under 0.2 electron followed the gradient poorly.", "Where the asymmetry is near 1, Vzz's sign and axis say little."]}, "run_times": {"this_property": ["r²SCAN single point with electric field gradients (44 atoms, 81 k-points): 26 s on 16 vCPUs (AMD EPYC).", "r²SCAN single point (44 atoms, 81 k-points): 35 s on 16 vCPUs (AMD EPYC).", "Together these used 16 vCPU-minutes."]}}